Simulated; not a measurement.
{"formula": "BaNiGa2", "space_group": "R-3m", "property": "relaxed structure and formation energy", "method": {"name": "r²SCAN", "program": "dft", "known_error": "On alloys and other crystals with few anions or none in our tests, it missed measured formation enthalpies by 0.05 eV per atom and volumes by 1.5% on average. Its competing phases and elements may have used any of our builds. Put on one zero, their energies agreed within 0.13 meV per atom in nine of ten, but about one magnetic run in fifty ended in another state."}, "notes": ["A learned potential took the relaxation's first steps, and DFT finished it. No distortion of lower symmetry was looked for, except any that an order of spins or orbitals brings, so the crystal may be unstable against one.", "The hull is built from a list of measured and predicted phases of these elements, in the same method. Most of those were relaxed by a learned potential and then loosely by DFT, which in a few left the potential's cell as it was.", "In our tests the cohesive energies of 22 transition metals missed by 0.4 eV per atom on average, and a compound carries its elements' errors in proportion.", "The states at the Fermi level are averaged over about 0.1 eV.", "The formation energy is relative to bcc Ba, ferromagnetic fcc Ni and α-Ga."], "structure": {"cell": {"a": 4.164, "c": 18.099}, "sites": [["Ba", "3a", 0, 0, 0], ["Ni", "3b", 0, 0, 0.5], ["Ga", "6c", 0, 0, 0.1967]], "relaxed_in": "r²SCAN", "before_relaxation": {"source": "a calculated one from the Alexandria database", "space_group": "R-3m", "cell": {"a": 4.21, "c": 18.204}, "sites": [["Ba", "3a", 0, 0, 0], ["Ni", "3b", 0, 0, 0.5], ["Ga", "6c", 0, 0, 0.1982]]}}, "values": {"formation_energy_eV_per_atom": -0.425, "energy_above_hull_meV_per_atom": 60, "cohesive_energy_eV_per_atom": 3.52, "band_gap_eV": 0.0, "states_at_fermi_level_per_eV_per_atom": 0.76, "unenhanced_sommerfeld_coefficient_mJ_per_K2_per_mol_of_atoms": 1.8, "density_g_per_cm3": 6.15, "volume_Å3_per_atom": 22.65, "magnetic_order": "none", "dimensions_of_bonding": 3, "is_polar": false, "nearest_neighbours_Å": {"Ni–Ga": 2.46, "Ba–Ga": 3.45}, "neighbours": {"Ba": "8 Ga (6 at 3.45 and 2 at 3.56 Å), 6 Ni at 3.86 Å and 6 Ba at 4.16 Å", "Ni": "6 Ga at 2.46 Å and 6 Ba at 3.86 Å", "Ga": "3 Ni at 2.46 Å, 3 Ga at 2.64 Å and 4 Ba (3 at 3.45 and 1 at 3.56 Å)"}, "lowest_mixture_of_other_formulas": [{"formula": "BaNi2Ga3", "space_group": "Cmcm", "share_of_atoms": 0.75, "formation_energy_eV_per_atom": -0.483, "structure_is_by_analogy": true}, {"formula": "Ba8Ga7", "space_group": "P2_13", "share_of_atoms": 0.144, "formation_energy_eV_per_atom": -0.468, "structure_is_from": "the Materials Project"}, {"formula": "Ba5Ga6", "space_group": "P6_3/mcm", "share_of_atoms": 0.106, "formation_energy_eV_per_atom": -0.515, "structure_is_from": "the Materials Project"}], "energy_above_that_mixture_meV_per_atom": 60}, "notes_on_the_results": {"notes": ["Another structure of this formula, one built by analogy with a form of CaNiGa₂, in space group Cmcm, lies 43 meV per atom below the crystal. That structure has a formation energy of −0.468 eV per atom and 22.0 Å³ per atom, and is listed with 8 atoms in its primitive cell. On its own mesh of k-points, that structure's gap is zero in r²SCAN.", "No lower state came from starting with parallel or opposed spins. The first, coarse run had moments, which died in the relaxation."]}, "run_times": {"relaxation_and_ground_state": ["The learned potential PET-OMat, first guess at the structure, which DFT may not use (4 atoms): 7 s on 4 vCPUs (Intel Xeon).", "r²SCAN single point, 8 runs: from 7 s (4 atoms, 392 k-points, light settings) to 20 s (8 atoms, 196 k-points, spin-polarised, light settings) on 4 vCPUs (Intel Xeon), summing to 1.8 min.", "r²SCAN relaxation, 3 runs (4 atoms): from 11 s (500 k-points, spin-polarised, 6 steps) to 19 s (2,560 k-points, 5 steps) on 16 vCPUs (Intel Xeon), summing to 42 s.", "r²SCAN single point with band energies (4 atoms, 500 k-points, bands at 264 k-points): 15 s on 4 vCPUs (Intel Xeon).", "Together these used 20 vCPU-minutes."]}}